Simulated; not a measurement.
{"material": "amorphous B₀.₆P₀.₄O₁.₉ on monolayer WSe₂", "family": "amorphous insulators on monolayer channels", "design": {"channel": "WSe2", "host": "B", "guest": "P", "share": 0.4, "nitrogen": 0}, "what": "one periodic stack of amorphous B₀.₆P₀.₄O₁.₉ and monolayer WSe₂, with two interfaces", "formula": "W12B30H8O99P20Se24", "method": "A stack is periodic, with one perfect trigonal prismatic sheet of 12 formula units between the two faces of a film of the insulator. The film was melted and quenched alone by the learned potential PET-MAD, with every mass set to 25 u, and four hydrogens on each face, which extra anions balance (two H₂O in an oxide). Restraints kept it within 21 Å, the anions apart, and each hydrogen on an anion near its face. That potential, with D3's dispersion, laid the sheet on the film and set the stack's height. Then r²SCAN+rVV10 relaxed its atoms for up to about eight steps at Γ, and r²SCAN at one other k-point lined up the sheet and the film's middle by the potentials at their atoms. The insulator's edges are medians over 6 cells of the glass alone, which PET-MAD quenched and r²SCAN relaxed. They are from PBE0 with 1/ε∞ of exact exchange, in one snapshot of PET-MAD's zero-point and 300 K vibrations. The sheet is cut from the 2H crystal, as r²SCAN+rVV10 relaxes that. Its edges are the free sheet's in HSE06, each moved as spin–orbit coupling moves r²SCAN's. The code is our DFT code, but for the crystal, the spin–orbit shifts and the glass's ε∞, which are VASP's.", "check_against_measurements": {"summary": "This method failed its check, against 20 barriers for holes by photoemission on MoS₂ and WS₂ of one or more layers. A change of insulator was 1.31 eV off (root mean square), where 0.5 was allowed and predicting no change gives 1.28. The values were 1.0 eV off, and the worst, one each of TiO₂ and ZnO, 2.5 eV. Three changes of channel on silica were 0.95 eV off, against 0.57. Six conduction edges by internal photoemission were from 0.4 eV too low to 1.4 eV too high. These figures are from before hydrogen was tethered to the anions in the melt. The channel's gap, which the barrier for electrons subtracts, is unchecked, as are the density, the permittivity and the bonds.", "properties": {}}, "caveats": ["The barriers rest on the dipoles of the film's faces, which the potential and the assumed amount of hydrogen set, and the standard errors leave that out. The potential feels no long-range field, and nothing keeps a film unpolarised. So a stack's barriers are for the film's middle, between faces whose own can differ by 2 eV. An insulator that is grown on a sheet may meet it quite differently, and its screening of the sheet's gap isn't included.", "A stack has a gap if r²SCAN gives it over 0.3 eV at its one k-point. The others are averaged in, and the mean is unsound if they are the majority.", "By our own rule, a cell is partly crystallised if its cations' strongest Bragg peak is over half a perfect crystal's. Glassy ones have 0.15 to 0.4 of it, and some lie between.", "The hybrid's gaps of these glasses can miss those of real films by about 2 eV either way. Silica's is 9.9 eV against a measured 8.9 (Afanas'ev and Stesmans, 2000).", "The quick quench leaves defects in some films, such as molecules of water, or silicon with under four anions."], "this_stack": {"electron_barrier_ev": 2.068, "hole_barrier_ev": 6.047, "r2scan_gap_at_one_k_point_ev": 2.302}, "mean_of_all_stacks": {"electron_barrier_ev": 2.695, "hole_barrier_ev": 5.42, "percent_with_a_gap": 75.0}, "partly_crystallised": false, "strongest_bragg_peak_of_the_cations": 0.243, "closest_pair_across_without_hydrogen": {"atoms": "Se–O", "angstrom": 3.17}, "hydrogens_on_no_anion": 0, "oxygens_with_two_or_more_hydrogens": 2, "quench_ps": 13.8, "structure_from_learned_potential": {"lattice_angstrom": [[11.424, 0.0, 0.0], [-5.712, 9.894, 0.0], [0.0, 0.0, 27.341]], "sites_fractional": [["W", 0.1555, 0.6578, 0.0606], ["Se", 0.8217, 0.3245, 0.0005], ["Se", 0.8234, 0.3263, 0.1221], ["W", 0.3211, 0.9909, 0.062], ["Se", 0.9889, 0.6579, 0.9997], ["Se", 0.9894, 0.6592, 0.1213], ["W", 0.1557, 0.159, 0.0607], ["Se", 0.823, 0.8259, 0.9991], ["Se", 0.8216, 0.8248, 0.1206], ["W", 0.3212, 0.4903, 0.0599], ["Se", 0.9896, 0.1595, 0.9996], ["Se", 0.9886, 0.1584, 0.1216], ["W", 0.4892, 0.8252, 0.0604], ["Se", 0.1554, 0.4913, 0.9992], ["Se", 0.1566, 0.4921, 0.1215], ["W", 0.4883, 0.3247, 0.0616], ["Se", 0.1572, 0.9927, 1.0], ["Se", 0.1534, 0.9914, 0.1217], ["W", 0.6563, 0.6582, 0.0597], ["Se", 0.3234, 0.3243, 0.9999], ["Se", 0.3214, 0.3258, 0.1219], ["W", 0.8225, 0.9923, 0.0603], ["Se", 0.4884, 0.6577, 0.999], ["Se", 0.489, 0.657, 0.1197], ["W", 0.656, 0.1582, 0.0619], ["Se", 0.3224, 0.8258, 0.0001], ["Se", 0.3222, 0.8234, 0.1218], ["W", 0.8226, 0.4919, 0.0609], ["Se", 0.4882, 0.157, 0.0025], ["Se", 0.4886, 0.1582, 0.1229], ["W", 0.989, 0.8255, 0.0603], ["Se", 0.6548, 0.4892, 0.9999], ["Se", 0.6563, 0.4935, 0.1215], ["W", 0.9895, 0.3257, 0.0608], ["Se", 0.6559, 0.9933, 1.0], ["Se", 0.6556, 0.9903, 0.1218], ["B", 0.7291, 0.8006, 0.5975], ["O", 0.5905, 0.4554, 0.365], ["P", 0.1021, 0.6688, 0.2995], ["O", 0.4186, 0.8494, 0.3802], ["O", 0.5718, 0.9969, 0.6128], ["B", 0.9381, 0.4377, 0.7235], ["O", 0.4006, 0.0868, 0.7485], ["O", 0.422, 0.2097, 0.6041], ["O", 0.2628, 0.4558, 0.4678], ["P", 0.18, 0.65, 0.7481], ["O", 0.9147, 0.8796, 0.6909], ["B", 0.3725, 0.1483, 0.3436], ["O", 0.1167, 0.17, 0.2659], ["B", 0.8375, 0.8588, 0.6506], ["O", 0.7568, 0.3007, 0.3255], ["O", 0.5599, 0.557, 0.6294], ["O", 0.1359, 0.0703, 0.6829], ["P", 0.8915, 0.2074, 0.5311], ["O", 0.9464, 0.347, 0.5579], ["O", 0.1333, 0.356, 0.388], ["B", 0.3751, 0.5766, 0.7533], ["O", 0.4554, 0.3891, 0.6984], ["O", 0.9707, 0.5244, 0.3119], ["O", 0.7093, 0.8414, 0.6445], ["P", 0.4688, 0.3726, 0.4013], ["B", 0.9665, 0.4732, 0.5463], ["O", 0.1088, 0.8524, 0.6881], ["P", 0.1891, 0.7287, 0.5591], ["O", 0.6004, 0.0589, 0.7783], ["O", 0.3805, 0.5163, 0.2375], ["P", 0.8696, 0.4282, 0.3521], ["O", 0.0175, 0.1816, 0.7158], ["B", 0.6596, 0.1154, 0.5858], ["O", 0.6145, 0.6451, 0.235], ["O", 0.2282, 0.6786, 0.3265], ["O", 0.7706, 0.6889, 0.3772], ["O", 0.998, 0.1634, 0.544], ["O", 0.2046, 0.1955, 0.5763], ["O", 0.8778, 0.3011, 0.7127], ["B", 0.7872, 0.5469, 0.7314], ["O", 0.7916, 0.5758, 0.78], ["O", 0.6287, 0.3786, 0.6418], ["B", 0.1777, 0.1201, 0.297], ["O", 0.761, 0.0557, 0.7198], ["P", 0.5542, 0.2298, 0.8803], ["O", 0.5033, 0.1722, 0.3252], ["O", 0.8703, 0.8329, 0.451], ["O", 0.3123, 0.6535, 0.7628], ["O", 0.6403, 0.2323, 0.4074], ["O", 0.1217, 0.6855, 0.2471], ["O", 0.7573, 0.6199, 0.5396], ["O", 0.0732, 0.7736, 0.3271], ["B", 0.1136, 0.282, 0.2651], ["O", 0.4642, 0.2629, 0.9074], ["O", 0.4781, 0.1309, 0.8357], ["O", 0.5378, 0.1528, 0.6656], ["O", 0.3124, 0.9685, 0.4625], ["O", 0.6199, 0.1612, 0.9094], ["P", 0.2088, 0.9441, 0.4981], ["O", 0.6169, 0.0461, 0.3473], ["O", 0.7336, 0.7533, 0.7849], ["O", 0.8017, 0.9267, 0.3821], ["P", 0.7539, 0.7927, 0.414], ["O", 0.7596, 0.1069, 0.5607], ["B", 0.4784, 0.8392, 0.2581], ["O", 0.1316, 0.7945, 0.5223], ["O", 0.8621, 0.3833, 0.8065], ["B", 0.7583, 0.6593, 0.806], ["P", 0.1984, 0.8131, 0.6609], ["O", 0.0846, 0.9957, 0.3184], ["O", 0.7002, 0.5618, 0.7013], ["O", 0.0618, 0.8839, 0.4009], ["O", 0.6077, 0.8604, 0.7658], ["O", 0.3014, 0.4574, 0.7308], ["P", 0.6201, 0.183, 0.3574], ["O", 0.8192, 0.5131, 0.3777], ["B", 0.4932, 0.6389, 0.2331], ["P", 0.2822, 0.7113, 0.3834], ["P", 0.2679, 0.4576, 0.4152], ["P", 0.3281, 0.1852, 0.5615], ["P", 0.4997, 0.0066, 0.6592], ["O", 0.2291, 0.2989, 0.6695], ["O", 0.6437, 0.2234, 0.5878], ["O", 0.6459, 0.7408, 0.5598], ["O", 0.5201, 0.9364, 0.7019], ["B", 0.3387, 0.9541, 0.238], ["B", 0.912, 0.0522, 0.3956], ["O", 0.3407, 0.9309, 0.6479], ["O", 0.1018, 0.3832, 0.265], ["P", 0.8932, 0.1812, 0.7337], ["O", 0.2676, 0.0308, 0.5476], ["B", 0.7299, 0.3512, 0.8112], ["O", 0.7598, 0.6472, 0.8554], ["O", 0.3074, 0.1905, 0.3089], ["O", 0.8741, 0.2096, 0.4782], ["B", 0.7528, 0.501, 0.5304], ["O", 0.8715, 0.5045, 0.7131], ["O", 0.1783, 0.7032, 0.4158], ["O", 0.0913, 0.9676, 0.4842], ["O", 0.014, 0.0607, 0.4224], ["O", 0.2855, 0.9961, 0.3528], ["B", 0.7222, 0.5554, 0.3743], ["O", 0.875, 0.503, 0.5315], ["B", 0.5222, 0.4022, 0.5079], ["B", 0.0091, 0.9411, 0.4414], ["O", 0.5219, 0.4131, 0.451], ["O", 0.3943, 0.2719, 0.5171], ["B", 0.1044, 0.1775, 0.6734], ["B", 0.0725, 0.169, 0.5847], ["O", 0.334, 0.786, 0.5612], ["B", 0.6164, 0.7493, 0.7714], ["O", 0.3027, 0.4413, 0.8972], ["P", 0.5812, 0.4732, 0.6644], ["O", 0.0226, 0.1519, 0.6296], ["O", 0.9475, 0.3905, 0.3875], ["O", 0.1285, 0.7498, 0.6118], ["O", 0.6372, 0.289, 0.7734], ["O", 0.3671, 0.4214, 0.3868], ["O", 0.9118, 0.166, 0.3778], ["O", 0.0777, 0.3978, 0.8381], ["B", 0.6374, 0.6234, 0.5421], ["O", 0.1016, 0.5742, 0.5529], ["B", 0.6243, 0.9759, 0.7433], ["O", 0.5153, 0.8382, 0.3054], ["O", 0.935, 0.8018, 0.2287], ["B", 0.5612, 0.2446, 0.6228], ["O", 0.074, 0.4999, 0.735], ["O", 0.2499, 0.9837, 0.2348], ["O", 0.8462, 0.2256, 0.8756], ["P", 0.5188, 0.1337, 0.7795], ["B", 0.9956, 0.2969, 0.3875], ["B", 0.3283, 0.3801, 0.6993], ["O", 0.48, 0.7541, 0.2254], ["O", 0.4395, 0.9326, 0.2438], ["B", 0.0518, 0.9405, 0.6872], ["O", 0.1368, 0.7266, 0.7776], ["P", 0.9318, 0.3055, 0.8335], ["O", 0.2175, 0.7102, 0.6908], ["O", 0.5207, 0.5158, 0.5266], ["O", 0.3247, 0.6015, 0.3888], ["O", 0.8663, 0.8339, 0.6035], ["O", 0.6799, 0.357, 0.8563], ["P", 0.1312, 0.9174, 0.3527], ["O", 0.637, 0.3888, 0.518], ["O", 0.3943, 0.222, 0.3899], ["O", 0.6148, 0.7304, 0.4305], ["B", 0.5171, 0.9115, 0.3448], ["O", 0.504, 0.6219, 0.7669], ["O", 0.9018, 0.1924, 0.7904], ["H", 0.0295, 0.8701, 0.2304], ["H", 0.6945, 0.7327, 0.2319], ["H", 0.9377, 0.7272, 0.2133], ["H", 0.2963, 0.5171, 0.2384], ["H", 0.3389, 0.386, 0.8859], ["H", 0.7335, 0.7052, 0.8716], ["H", 0.2269, 0.4218, 0.8758], ["H", 0.7133, 0.1827, 0.8949]]}, "structure_after_r2scan": {"lattice_angstrom": [[11.424, 0.0, 0.0], [-5.712, 9.894, 0.0], [0.0, 0.0, 27.341]], "sites_fractional": [["W", 0.1085, 0.6027, 0.0693], ["Se", 0.7757, 0.2701, 0.0085], ["Se", 0.7752, 0.2697, 0.1305], ["W", 0.2748, 0.9361, 0.0694], ["Se", 0.9415, 0.6026, 0.0082], ["Se", 0.9415, 0.603, 0.1302], ["W", 0.1087, 0.1031, 0.069], ["Se", 0.7747, 0.7695, 0.008], ["Se", 0.7741, 0.7696, 0.13], ["W", 0.2747, 0.4357, 0.0688], ["Se", 0.9419, 0.1036, 0.008], ["Se", 0.942, 0.103, 0.1302], ["W", 0.4419, 0.7694, 0.0695], ["Se", 0.1085, 0.4365, 0.0079], ["Se", 0.109, 0.4365, 0.1303], ["W", 0.4415, 0.2696, 0.0691], ["Se", 0.1087, 0.9363, 0.008], ["Se", 0.1076, 0.9362, 0.1302], ["W", 0.6079, 0.6023, 0.069], ["Se", 0.2754, 0.2696, 0.0077], ["Se", 0.2749, 0.2695, 0.1302], ["W", 0.7749, 0.9366, 0.069], ["Se", 0.4415, 0.603, 0.0079], ["Se", 0.441, 0.6012, 0.13], ["W", 0.6085, 0.1029, 0.0693], ["Se", 0.2753, 0.7696, 0.0083], ["Se", 0.2747, 0.7692, 0.1305], ["W", 0.7744, 0.4361, 0.0694], ["Se", 0.4416, 0.1026, 0.0083], ["Se", 0.4417, 0.1031, 0.1304], ["W", 0.9415, 0.7699, 0.0691], ["Se", 0.6081, 0.4358, 0.0079], ["Se", 0.6078, 0.4362, 0.1304], ["W", 0.9423, 0.2702, 0.0694], ["Se", 0.6079, 0.9363, 0.0081], ["Se", 0.609, 0.9366, 0.1303], ["B", 0.7399, 0.8292, 0.5961], ["O", 0.5574, 0.4682, 0.3589], ["P", 0.095, 0.6519, 0.3114], ["O", 0.3939, 0.8388, 0.3914], ["O", 0.6127, 0.0314, 0.5994], ["B", 0.9664, 0.456, 0.7144], ["O", 0.4372, 0.0912, 0.7379], ["O", 0.4325, 0.2253, 0.6003], ["O", 0.2488, 0.4098, 0.4781], ["P", 0.2085, 0.667, 0.7442], ["O", 0.9532, 0.8871, 0.677], ["B", 0.3563, 0.1491, 0.3455], ["O", 0.1005, 0.1498, 0.2619], ["B", 0.8643, 0.8838, 0.6437], ["O", 0.739, 0.2872, 0.331], ["O", 0.5556, 0.5608, 0.6242], ["O", 0.1637, 0.0929, 0.667], ["P", 0.9232, 0.2551, 0.5233], ["O", 0.9559, 0.3829, 0.5528], ["O", 0.1, 0.3729, 0.4029], ["B", 0.4014, 0.5893, 0.7523], ["O", 0.4927, 0.4105, 0.6969], ["O", 0.9541, 0.5123, 0.3187], ["O", 0.7255, 0.8286, 0.6476], ["P", 0.4462, 0.3838, 0.3981], ["B", 0.99, 0.5154, 0.5411], ["O", 0.1599, 0.8876, 0.6808], ["P", 0.2155, 0.7579, 0.5521], ["O", 0.6459, 0.0827, 0.7682], ["O", 0.4044, 0.5257, 0.2614], ["P", 0.843, 0.4209, 0.3576], ["O", 0.0604, 0.2072, 0.7089], ["B", 0.678, 0.1465, 0.5694], ["O", 0.637, 0.653, 0.2609], ["O", 0.196, 0.6405, 0.3476], ["O", 0.7505, 0.6945, 0.3744], ["O", 0.0241, 0.2094, 0.5371], ["O", 0.2407, 0.2553, 0.5649], ["O", 0.912, 0.3185, 0.7042], ["B", 0.8173, 0.5673, 0.7186], ["O", 0.8204, 0.5963, 0.7668], ["O", 0.6482, 0.4012, 0.6295], ["B", 0.1611, 0.1059, 0.2952], ["O", 0.8096, 0.0722, 0.7148], ["P", 0.5793, 0.2401, 0.8722], ["O", 0.488, 0.1734, 0.3283], ["O", 0.8506, 0.8342, 0.4499], ["O", 0.3352, 0.6636, 0.7611], ["O", 0.6146, 0.2213, 0.4119], ["O", 0.1394, 0.6751, 0.2611], ["O", 0.7586, 0.6318, 0.5549], ["O", 0.0718, 0.7652, 0.336], ["B", 0.1091, 0.2685, 0.2597], ["O", 0.4826, 0.2683, 0.8962], ["O", 0.5124, 0.1378, 0.8263], ["O", 0.5728, 0.1806, 0.654], ["O", 0.3028, 0.9947, 0.4602], ["O", 0.6448, 0.1753, 0.9036], ["P", 0.201, 0.9656, 0.4971], ["O", 0.5839, 0.0321, 0.3526], ["O", 0.7652, 0.7747, 0.7738], ["O", 0.7895, 0.9339, 0.381], ["P", 0.7369, 0.7982, 0.4115], ["O", 0.7778, 0.1467, 0.5389], ["B", 0.4638, 0.8289, 0.2613], ["O", 0.1399, 0.8225, 0.5253], ["O", 0.8895, 0.4053, 0.7952], ["B", 0.7861, 0.6769, 0.7945], ["P", 0.2447, 0.8383, 0.6563], ["O", 0.0702, 0.9814, 0.3175], ["O", 0.7344, 0.5871, 0.6868], ["O", 0.0445, 0.8866, 0.4023], ["O", 0.63, 0.873, 0.753], ["O", 0.33, 0.4691, 0.7295], ["P", 0.5984, 0.1745, 0.3616], ["O", 0.7807, 0.5078, 0.3714], ["B", 0.5169, 0.6458, 0.2528], ["P", 0.2589, 0.7033, 0.401], ["P", 0.2393, 0.4434, 0.4277], ["P", 0.3494, 0.2162, 0.5556], ["P", 0.5427, 0.0369, 0.648], ["O", 0.2714, 0.324, 0.6636], ["O", 0.6498, 0.246, 0.572], ["O", 0.6482, 0.7581, 0.5616], ["O", 0.5769, 0.9727, 0.6881], ["B", 0.3272, 0.937, 0.2395], ["B", 0.8924, 0.0598, 0.3991], ["O", 0.3839, 0.9511, 0.6375], ["O", 0.1099, 0.3757, 0.26], ["P", 0.9355, 0.206, 0.7277], ["O", 0.2624, 0.0597, 0.5449], ["B", 0.7554, 0.3662, 0.8023], ["O", 0.7827, 0.6558, 0.8431], ["O", 0.2881, 0.1838, 0.3101], ["O", 0.9303, 0.2817, 0.4696], ["B", 0.7736, 0.5388, 0.5292], ["O", 0.8962, 0.5176, 0.701], ["O", 0.1602, 0.7119, 0.4319], ["O", 0.0716, 0.9696, 0.4854], ["O", 0.9963, 0.0644, 0.4245], ["O", 0.2728, 0.9987, 0.3581], ["B", 0.6928, 0.5597, 0.3685], ["O", 0.9028, 0.554, 0.5308], ["B", 0.5454, 0.4342, 0.4992], ["B", 0.9906, 0.9429, 0.4412], ["O", 0.5147, 0.4377, 0.4455], ["O", 0.4348, 0.291, 0.5124], ["B", 0.1412, 0.2088, 0.665], ["B", 0.1086, 0.2201, 0.5768], ["O", 0.3601, 0.82, 0.5463], ["B", 0.6449, 0.7671, 0.7632], ["O", 0.3504, 0.4663, 0.8924], ["P", 0.6028, 0.4917, 0.6571], ["O", 0.0616, 0.2022, 0.6218], ["O", 0.9066, 0.3947, 0.4009], ["O", 0.1692, 0.7616, 0.6092], ["O", 0.6625, 0.3041, 0.7642], ["O", 0.3302, 0.4176, 0.3889], ["O", 0.8829, 0.1725, 0.3912], ["O", 0.112, 0.4393, 0.8286], ["B", 0.6381, 0.6355, 0.5495], ["O", 0.1285, 0.6034, 0.5428], ["B", 0.6686, 0.9989, 0.7345], ["O", 0.4559, 0.8228, 0.3115], ["O", 0.9211, 0.7593, 0.2414], ["B", 0.5773, 0.2664, 0.6123], ["O", 0.1043, 0.5236, 0.7241], ["O", 0.2411, 0.9702, 0.2449], ["O", 0.8817, 0.2585, 0.8671], ["P", 0.5536, 0.1468, 0.7706], ["B", 0.9561, 0.2972, 0.4159], ["B", 0.3637, 0.4002, 0.6966], ["O", 0.5079, 0.7581, 0.2368], ["O", 0.4257, 0.9111, 0.2366], ["B", 0.0899, 0.9629, 0.6742], ["O", 0.159, 0.7394, 0.7728], ["P", 0.9676, 0.3397, 0.8261], ["O", 0.2683, 0.7449, 0.6893], ["O", 0.5342, 0.5363, 0.5237], ["O", 0.3057, 0.6031, 0.4183], ["O", 0.8833, 0.9092, 0.5932], ["O", 0.7061, 0.3667, 0.8476], ["P", 0.119, 0.9129, 0.3551], ["O", 0.6755, 0.4435, 0.5011], ["O", 0.38, 0.2322, 0.3903], ["O", 0.5986, 0.7405, 0.4288], ["B", 0.4782, 0.8985, 0.3515], ["O", 0.5316, 0.6391, 0.7647], ["O", 0.9483, 0.2251, 0.7834], ["H", 0.0136, 0.8295, 0.2354], ["H", 0.7181, 0.733, 0.2502], ["H", 0.9096, 0.6913, 0.2177], ["H", 0.3184, 0.5182, 0.254], ["H", 0.3686, 0.3928, 0.8887], ["H", 0.7578, 0.7105, 0.8623], ["H", 0.2691, 0.4411, 0.8738], ["H", 0.7388, 0.2016, 0.8918]]}, "definitions": "The barrier for holes is the channel's valence edge less the insulator's, and that for electrons is the insulator's conduction edge less the channel's. By our own rule, the glass's valence edge passes over one filled level for every 20 anions, which in oxides usually puts it 0.2 to 0.7 eV under the highest, and with nitrogen can put it further. Its conduction edge passes over up to as many empty levels that are spread over fewer than ten atoms.", "run_times": ["r²SCAN and HSE06 on the channel in our DFT code, 2 runs (3 to 12 atoms): 24 to 45 s each on 16 vCPUs (AMD EPYC, Intel Xeon).", "melt, quench and vibrations of the glass with PET-MAD, 6 runs (116 atoms): 2,556 to 2,947 s each on 4 vCPUs (AMD EPYC).", "r²SCAN relaxation of the glass in our DFT code, 6 runs (116 atoms): 564 to 1,702 s each on 16 vCPUs (AMD EPYC).", "levels of the glass in our DFT code, once with HSE06 and twice with dielectric-dependent PBE0, 6 runs (116 atoms): 204 to 500 s each on 16 vCPUs (AMD EPYC).", "melt and quench of the film with PET-MAD, 16 runs (157 atoms): 1,180 to 2,728 s each on 4 vCPUs (AMD EPYC, Intel Xeon).", "relaxation of the sheet on the film with PET-MAD and D3, 16 runs (193 atoms): 499 to 856 s each on 4 vCPUs (AMD EPYC).", "r²SCAN+rVV10 relaxation of the stack in our DFT code, 16 runs (193 atoms): 77 to 169 s each on 16 vCPUs (AMD EPYC, Intel Xeon)."]}